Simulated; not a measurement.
{"material": "amorphous SiO₂/largely crystalline HfO₂ with an oxide layer of 75% V and 25% Sc", "family": "dipole layers between amorphous silica and largely crystalline hafnia", "design": {"dopant": "V", "codopant": "Sc", "share": 25}, "added_cations_1e14_per_cm2": {"Sc": 1.81, "V": 5.44}, "method": "Learned potentials made this structure. NEP89 quenched the two films, and PET-MAD relaxed them, and then, with every mass set to 25 u, melted the middle of the stack at 5000 K, held it at 3200 K for 4.5 ps, cooled it to 1400 K in 9 ps and then to 100 K, and relaxed it. r²SCAN at 500 eV (PAW, Γ point, dipole correction) then relaxed it for up to 12 steps, towards 0.12 eV/Å. Atoms tagged 0 stayed where the potentials put them, and those tagged 2 moved as one body. The undoped stacks' and crystalline oxides' values were calculated beforehand in the DFT code, with the same PAW files. A threshold shift is the vacuum step of a blank, which is the same stack with a layer of HfO₂, less this stack's.", "check_against_measurements": "This method missed its check: for six elements, differences between mean shifts were 0.32 V off, where 0.25 was allowed and predicting no change gives 0.44. That supports a large change's direction, and not its size. The other quantities are unchecked. Measured with Sc alone, in other stacks: −0.05 V for a whole film of its oxide, with fixed charge taken out (Adachi et al., ECS Transactions 11(4), 157, 2007). No measured shift was compared for V.", "limits": "There is no silicon channel, gate metal or fixed charge, and the layer was put at the interface by hand. The potentials have no explicit long-range electrostatics. PET-MAD's energies favour large dipoles more than r²SCAN's do, so it probably exaggerates differences between layers. The slab's free faces can set its gap. The melt's height is fixed by an assumed volume for each oxide, which the added thickness mostly repeats.", "note": "This is one small glass. Its step scatters from glass to glass by 0.6 to 1.2 V, depending on the layer, so only the mean of many is a prediction. A state's shares are as the DFT code divides it among the atoms, and another division would give other shares.", "zero_of_the_shifts": "The blank only adds HfO₂ to HfO₂, which should shift nothing, yet its vacuum step lies 0.26 ± 0.05 V from that of the stack with no layer, for an unknown cause. So the zero of these shifts is unsure by about that much, and those from the blank were mostly more negative than the measured ones. This layer's mean shift is negative from the blank and positive from the stack with no layer, so the calculation doesn't show which way it moves a threshold.", "threshold_shift_of_all_cells_V": {"mean": -0.127, "standard_error": 0.072, "cells": 121, "mean_from_the_stack_with_no_layer": 0.141}, "r2SCAN": {"vacuum_step_hafnia_less_silica_eV": -1.55, "slab_gap_eV": 1.571, "highest_filled_state_shares": {"O": 0.95, "Si": 0.04, "Hf": 0.0, "V": 0.0, "Sc": 0.01}, "lowest_empty_state_shares": {"O": 0.28, "Si": 0.01, "Hf": 0.0, "V": 0.7, "Sc": 0.01}, "threshold_shift_V": -0.125, "largest_force_left_eV_per_angstrom": 0.281, "dopants": {"Sc": {"effective_coordination_number": 4.03, "oxygen_bond_angstrom": 1.999, "share_of_its_oxygens_on_Si": 0.44, "share_of_its_oxygens_on_Hf": 0.67}, "V": {"effective_coordination_number": 3.99, "oxygen_bond_angstrom": 1.719, "share_of_its_oxygens_on_Si": 0.21, "share_of_its_oxygens_on_Hf": 0.71}}, "Si_O_Si_bridges": 41, "oxygens_on_one_Si": 15, "O_O_bonds": 0}, "structure_from_the_learned_potentials": {"cell_angstrom": [10.5, 10.5, 30.0], "elements": "O O O Si O O O Si Si Si O O O O Si O O O O O O O O O O Si Si O O O Si Si O Si O O Si O O O Si Si Si O Si O O Si O O O O O O O O Si O Si O O Si Si O Si O Si Si O Si O O O Hf O O Hf O O Hf O O O Hf O O Hf Hf Hf O O Hf Hf O O O Hf Hf O O O O O O O Hf O Hf Hf Hf O O O O O O O Hf O O Hf O O Hf O Hf O O O Hf Hf O Hf O O O O O O O O Hf Hf O O O O O O V O O O O O Sc V O V O Sc O O O V O V O O V", "tags": "10011101101011011000001010011010111000100000101001110010001011000011011122122111111212222111221121222212211112121222111122112111111121211222212111111111111111111111111111", "positions_angstrom": [[9.078, 1.651, 10.751], [8.244, 7.063, 5.364], [1.873, 1.411, 7.183], [3.506, 5.477, 11.144], [3.513, 5.925, 12.69], [2.32, 6.364, 10.406], [1.326, 9.439, 7.452], [6.326, 6.423, 10.53], [9.936, 2.679, 9.818], [7.905, 9.722, 8.66], [4.711, 2.649, 12.682], [9.821, 8.393, 6.642], [6.866, 6.021, 12.001], [0.866, 5.161, 12.172], [4.308, 3.884, 6.572], [2.822, 0.642, 11.935], [5.75, 2.976, 10.329], [9.495, 9.501, 8.989], [7.973, 9.884, 5.449], [5.726, 4.216, 5.849], [7.394, 2.097, 5.716], [3.8, 10.243, 7.678], [1.898, 2.942, 13.092], [7.485, 3.846, 7.766], [7.328, 5.888, 9.399], [7.238, 3.66, 6.153], [0.405, 1.994, 6.933], [0.799, 2.927, 10.665], [4.874, 5.745, 10.358], [1.698, 5.361, 7.919], [6.063, 9.401, 11.182], [2.68, 9.256, 8.3], [3.305, 3.923, 10.67], [2.918, 9.536, 11.393], [9.795, 3.136, 12.802], [7.784, 0.582, 7.779], [1.443, 4.853, 6.389], [3.001, 4.612, 5.878], [5.67, 0.527, 11.593], [8.394, 4.509, 5.374], [8.338, 4.94, 8.624], [3.43, 1.327, 7.573], [1.965, 6.646, 8.858], [0.536, 7.417, 8.915], [8.847, 1.904, 12.353], [4.382, 4.26, 8.176], [9.25, 4.149, 9.691], [0.031, 8.687, 8.045], [7.431, 8.528, 7.621], [2.488, 9.678, 9.843], [4.408, 9.019, 11.663], [9.26, 0.659, 13.326], [0.649, 3.451, 6.296], [0.347, 5.81, 5.585], [7.138, 10.019, 10.026], [4.195, 2.248, 6.485], [9.213, 5.822, 5.9], [9.158, 5.789, 7.527], [5.948, 2.083, 11.681], [9.852, 1.128, 6.052], [9.439, 7.79, 11.984], [0.692, 3.614, 12.145], [8.248, 0.815, 6.225], [3.086, 7.684, 8.24], [8.273, 8.459, 6.206], [10.147, 2.132, 8.328], [9.809, 0.53, 14.862], [4.354, 3.334, 9.538], [3.798, 1.894, 9.045], [10.24, 6.304, 15.189], [1.839, 8.697, 12.174], [6.109, 7.969, 10.314], [9.094, 1.096, 22.36], [5.171, 9.932, 23.061], [4.57, 2.016, 17.724], [3.897, 2.79, 24.258], [5.37, 6.253, 22.748], [0.973, 6.948, 14.3], [4.784, 8.322, 18.111], [3.05, 5.253, 20.34], [8.896, 4.062, 17.928], [1.254, 2.577, 17.388], [0.072, 2.654, 20.466], [2.79, 7.816, 24.005], [9.024, 5.664, 19.955], [1.002, 4.466, 22.565], [5.264, 2.72, 22.718], [7.724, 1.053, 23.896], [0.333, 6.462, 22.548], [7.201, 2.07, 16.791], [4.89, 0.15, 19.421], [5.231, 0.129, 17.434], [2.55, 4.469, 23.868], [3.351, 9.77, 24.453], [8.904, 3.919, 22.078], [7.133, 6.968, 21.676], [10.432, 2.664, 22.825], [9.799, 5.994, 18.016], [5.97, 8.201, 23.55], [6.819, 6.04, 24.246], [3.757, 4.373, 22.222], [6.285, 4.438, 22.341], [7.85, 7.378, 18.214], [8.684, 9.574, 23.858], [1.096, 8.411, 23.095], [8.012, 7.155, 13.076], [6.022, 9.731, 15.805], [7.807, 8.68, 16.59], [8.846, 3.584, 20.077], [7.945, 7.675, 23.42], [5.829, 9.294, 21.171], [9.093, 2.723, 24.378], [10.248, 7.8, 19.123], [1.419, 2.799, 24.43], [1.521, 6.224, 24.309], [1.074, 0.807, 22.89], [2.498, 8.567, 19.557], [8.279, 7.619, 20.174], [7.307, 2.374, 12.491], [2.915, 3.573, 19.181], [10.182, 9.903, 22.297], [3.824, 7.843, 22.347], [9.506, 7.873, 21.888], [2.035, 4.364, 17.247], [6.108, 0.11, 24.636], [2.93, 6.452, 14.516], [8.406, 9.626, 20.595], [7.465, 2.245, 20.054], [4.948, 2.602, 20.564], [4.361, 8.409, 20.201], [6.921, 0.347, 20.141], [6.739, 8.888, 12.652], [7.856, 4.366, 23.743], [8.999, 9.954, 15.716], [6.388, 0.992, 22.332], [1.11, 5.428, 18.662], [2.844, 4.793, 15.451], [6.618, 2.805, 24.226], [9.249, 6.099, 23.756], [3.774, 0.994, 22.382], [3.975, 6.081, 24.267], [0.784, 1.492, 18.932], [2.65, 1.189, 24.029], [1.737, 6.407, 21.096], [0.821, 10.089, 17.903], [7.061, 10.074, 18.169], [9.291, 1.438, 18.288], [2.464, 7.421, 16.614], [4.729, 6.914, 15.543], [8.741, 2.446, 17.034], [0.466, 10.194, 20.412], [3.223, 10.24, 16.718], [3.351, 8.854, 14.426], [7.204, 7.689, 14.927], [4.679, 6.435, 20.473], [0.699, 7.124, 12.072], [3.993, 7.078, 17.142], [9.124, 5.87, 14.145], [3.932, 2.073, 19.357], [0.904, 0.025, 14.876], [5.544, 8.644, 14.275], [3.436, 1.113, 14.539], [9.65, 2.0, 15.568], [0.275, 5.158, 16.245], [3.22, 1.88, 12.999], [9.588, 7.299, 16.341], [2.599, 10.181, 15.19], [3.753, 5.654, 18.056], [2.579, 1.086, 19.729], [0.91, 9.063, 19.203]]}, "structure_after_r2SCAN": {"cell_angstrom": [10.5, 10.5, 30.0], "elements": "O O O Si O O O Si Si Si O O O O Si O O O O O O O O O O Si Si O O O Si Si O Si O O Si O O O Si Si Si O Si O O Si O O O O O O O O Si O Si O O Si Si O Si O Si Si O Si O O O Hf O O Hf O O Hf O O O Hf O O Hf Hf Hf O O Hf Hf O O O Hf Hf O O O O O O O Hf O Hf Hf Hf O O O O O O O Hf O O Hf O O Hf O Hf O O O Hf Hf O Hf O O O O O O O O Hf Hf O O O O O O V O O O O O Sc V O V O Sc O O O V O V O O V", "tags": "10011101101011011000001010011010111000100000101001110010001011000011011122122111111212222111221121222212211112121222111122112111111121211222212111111111111111111111111111", "positions_angstrom": [[9.18, 1.679, 10.773], [8.244, 7.063, 5.364], [1.873, 1.411, 7.183], [3.574, 5.568, 11.148], [3.556, 5.988, 12.704], [2.34, 6.366, 10.397], [1.326, 9.439, 7.452], [6.464, 6.387, 10.651], [9.99, 2.716, 9.809], [7.905, 9.722, 8.66], [4.8, 2.735, 12.664], [9.821, 8.393, 6.642], [6.977, 5.868, 12.099], [0.908, 5.248, 12.212], [4.308, 3.884, 6.572], [2.946, 0.656, 11.906], [5.799, 2.946, 10.3], [9.495, 9.501, 8.989], [7.973, 9.884, 5.449], [5.726, 4.216, 5.849], [7.394, 2.097, 5.716], [3.8, 10.243, 7.678], [1.991, 2.991, 13.027], [7.485, 3.846, 7.766], [7.321, 5.837, 9.42], [7.238, 3.66, 6.153], [0.405, 1.994, 6.933], [0.863, 3.031, 10.63], [4.926, 5.982, 10.408], [1.698, 5.361, 7.919], [6.132, 9.456, 11.205], [2.68, 9.256, 8.3], [3.433, 4.004, 10.676], [2.976, 9.582, 11.272], [9.889, 3.205, 12.801], [7.784, 0.582, 7.779], [1.443, 4.853, 6.389], [3.001, 4.612, 5.878], [5.786, 0.561, 11.765], [8.394, 4.509, 5.374], [8.338, 4.94, 8.624], [3.43, 1.327, 7.573], [1.965, 6.646, 8.858], [0.536, 7.417, 8.915], [8.94, 1.975, 12.36], [4.382, 4.26, 8.176], [9.274, 4.166, 9.683], [0.031, 8.687, 8.045], [7.431, 8.528, 7.621], [2.333, 9.74, 9.8], [4.487, 9.083, 11.157], [9.364, 0.737, 13.336], [0.649, 3.451, 6.296], [0.347, 5.81, 5.585], [7.034, 10.128, 9.95], [4.195, 2.248, 6.485], [9.213, 5.822, 5.9], [9.158, 5.789, 7.527], [6.043, 2.122, 11.695], [9.852, 1.128, 6.052], [9.449, 7.89, 12.073], [0.765, 3.697, 12.12], [8.248, 0.815, 6.225], [3.086, 7.684, 8.24], [8.273, 8.459, 6.206], [10.147, 2.132, 8.328], [9.888, 0.657, 14.885], [4.394, 3.321, 9.528], [3.798, 1.894, 9.045], [10.242, 6.474, 15.199], [2.048, 8.668, 12.167], [6.636, 7.953, 10.597], [8.87, 1.187, 22.294], [4.946, 10.024, 22.994], [4.321, 2.53, 17.573], [3.672, 2.881, 24.192], [5.146, 6.345, 22.682], [0.998, 7.074, 14.322], [4.751, 8.037, 18.271], [2.765, 5.211, 20.284], [8.827, 4.222, 17.882], [1.044, 2.692, 17.244], [-0.098, 2.776, 20.474], [2.566, 7.907, 23.938], [8.967, 5.813, 19.954], [0.778, 4.557, 22.499], [5.04, 2.811, 22.652], [7.5, 1.145, 23.83], [0.108, 6.554, 22.482], [7.126, 2.247, 16.772], [5.056, 0.697, 19.062], [5.632, 0.877, 17.149], [2.326, 4.56, 23.801], [3.127, 9.862, 24.387], [8.674, 4.015, 22.009], [6.88, 7.125, 21.574], [10.207, 2.756, 22.759], [9.771, 6.171, 18.01], [5.745, 8.293, 23.483], [6.594, 6.132, 24.179], [3.532, 4.464, 22.156], [6.06, 4.53, 22.275], [7.781, 7.448, 18.148], [8.46, 9.666, 23.792], [0.871, 8.502, 23.029], [7.954, 7.26, 13.092], [6.088, 9.969, 15.817], [7.838, 8.846, 16.621], [8.714, 3.723, 20.029], [7.721, 7.766, 23.353], [5.433, 9.52, 20.962], [8.868, 2.814, 24.311], [10.111, 8.019, 19.064], [1.195, 2.89, 24.364], [1.296, 6.316, 24.243], [0.85, 0.898, 22.823], [2.335, 8.672, 19.442], [8.108, 7.719, 20.117], [7.406, 2.474, 12.481], [2.385, 3.413, 19.263], [9.957, 9.995, 22.23], [3.599, 7.934, 22.28], [9.286, 7.963, 21.847], [1.935, 4.42, 17.186], [5.883, 0.202, 24.569], [2.952, 6.541, 14.515], [8.232, 9.705, 20.59], [7.336, 2.378, 19.974], [4.726, 2.886, 20.469], [4.086, 8.286, 20.221], [6.799, 0.488, 20.132], [6.594, 8.944, 12.791], [7.632, 4.458, 23.677], [9.059, 10.093, 15.725], [6.163, 1.083, 22.265], [1.036, 5.512, 18.666], [2.796, 4.886, 15.425], [6.393, 2.897, 24.16], [9.024, 6.19, 23.689], [3.549, 1.085, 22.316], [3.751, 6.173, 24.201], [0.906, 1.772, 18.978], [2.425, 1.281, 23.962], [1.59, 6.495, 21.081], [0.779, 10.34, 17.848], [7.116, 10.28, 18.117], [9.29, 1.655, 18.244], [2.492, 7.423, 16.709], [4.736, 6.924, 15.576], [8.762, 2.623, 17.015], [0.327, 10.385, 20.373], [3.459, 10.522, 16.726], [3.371, 8.969, 14.542], [7.227, 7.803, 15.018], [4.434, 6.346, 20.527], [0.717, 7.217, 12.109], [3.99, 6.942, 17.207], [9.112, 6.036, 14.178], [3.885, 2.161, 19.221], [0.998, 0.254, 14.962], [5.538, 8.707, 14.475], [3.572, 1.222, 14.498], [9.562, 2.147, 15.528], [0.229, 5.303, 16.248], [3.318, 1.936, 12.944], [9.635, 7.487, 16.354], [2.707, 10.364, 15.284], [3.634, 5.485, 18.115], [2.636, 0.986, 19.539], [0.783, 9.294, 19.128]]}, "run_times": ["melt and quench of 2 cells with the learned potential PET-MAD, 64 runs (170 atoms): 3,135 to 6,532 s each on 4 vCPUs (AMD EPYC).", "r²SCAN relaxation, 127 runs (170 atoms): 95 to 1,466 s each on 16 vCPUs (AMD EPYC, Intel Xeon).", "HSE06 single point, 4 runs (170 atoms): 606 to 835 s each on 16 vCPUs (AMD EPYC)."]}